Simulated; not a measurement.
{"material": "amorphous SiO₂/largely crystalline HfO₂ with an oxide layer of 50% La and 50% Lu", "family": "dipole layers between amorphous silica and largely crystalline hafnia", "design": {"dopant": "La", "codopant": "Lu", "share": 50}, "added_cations_1e14_per_cm2": {"La": 3.63, "Lu": 3.63}, "method": "Learned potentials made this structure. NEP89 quenched the two films, and PET-MAD relaxed them, and then, with every mass set to 25 u, melted the middle of the stack at 5000 K, held it at 3200 K for 4.5 ps, cooled it to 1400 K in 9 ps and then to 100 K, and relaxed it. r²SCAN at 500 eV (PAW, Γ point, dipole correction) then relaxed it for up to 12 steps, towards 0.12 eV/Å. Atoms tagged 0 stayed where the potentials put them, and those tagged 2 moved as one body. The undoped stacks' and crystalline oxides' values were calculated beforehand in the DFT code, with the same PAW files. A threshold shift is the vacuum step of a blank, which is the same stack with a layer of HfO₂, less this stack's.", "check_against_measurements": "This method missed its check: for six elements, differences between mean shifts were 0.32 V off, where 0.25 was allowed and predicting no change gives 0.44. That supports a large change's direction, and not its size. The other quantities are unchecked. No measured shift was compared for Lu.", "limits": "There is no silicon channel, gate metal or fixed charge, and the layer was put at the interface by hand. The potentials have no explicit long-range electrostatics. PET-MAD's energies favour large dipoles more than r²SCAN's do, so it probably exaggerates differences between layers. The slab's free faces can set its gap. The melt's height is fixed by an assumed volume for each oxide, which the added thickness mostly repeats.", "note": "This is one small glass. Its step scatters from glass to glass by 0.6 to 1.2 V, depending on the layer, so only the mean of many is a prediction. A state's shares are as the DFT code divides it among the atoms, and another division would give other shares.", "zero_of_the_shifts": "The blank only adds HfO₂ to HfO₂, which should shift nothing, yet its vacuum step lies 0.26 ± 0.05 V from that of the stack with no layer, for an unknown cause. So the zero of these shifts is unsure by about that much, and those from the blank were mostly more negative than the measured ones.", "threshold_shift_of_all_cells_V": {"mean": -0.413, "standard_error": 0.068, "cells": 128, "mean_from_the_stack_with_no_layer": -0.148}, "r2SCAN": {"vacuum_step_hafnia_less_silica_eV": -1.793, "slab_gap_eV": 4.068, "highest_filled_state_shares": {"O": 0.87, "Si": 0.03, "Hf": 0.0, "La": 0.01, "Lu": 0.09}, "lowest_empty_state_shares": {"O": 0.39, "Si": 0.0, "Hf": 0.61, "La": 0.0, "Lu": 0.0}, "threshold_shift_V": 0.153, "largest_force_left_eV_per_angstrom": 0.411, "dopants": {"La": {"effective_coordination_number": 5.27, "oxygen_bond_angstrom": 2.423, "share_of_its_oxygens_on_Si": 0.35, "share_of_its_oxygens_on_Hf": 0.55}, "Lu": {"effective_coordination_number": 5.23, "oxygen_bond_angstrom": 2.213, "share_of_its_oxygens_on_Si": 0.4, "share_of_its_oxygens_on_Hf": 0.55}}, "Si_O_Si_bridges": 43, "oxygens_on_one_Si": 10, "O_O_bonds": 0}, "HSE06_on_that_structure": {"vacuum_step_hafnia_less_silica_eV": -1.946, "slab_gap_eV": 5.174}, "structure_from_the_learned_potentials": {"cell_angstrom": [10.5, 10.5, 29.0], "elements": "O O Si O Si O Si O O O O Si O Si O O Si O O O O O O Si O O O O Si O O O Si Si Si O O Si O O Si O Si O O Si Si O O Si O Si Si O Si Si O O O O O O O O O O O Si O O Si Si O O Hf Hf O O O Hf Hf O O O O Hf Hf O Hf O Hf Hf O O O O O O O Hf Hf O O O O O O O O O Hf Hf O O O Hf Hf O O Hf O Hf O O O O Hf O Hf Hf O Hf Hf O O O O O Hf O Hf O O O O O O O O La Lu O Lu O O O La O La Lu O Lu O La", "tags": "00001100111011010101000000110000100001011011001110101111010001100100101011122122111212212221211121221111211112211212122221222111222112221212122111111111111111111111", "positions_angstrom": [[2.664, 7.051, 7.461], [5.564, 3.476, 7.933], [6.219, 0.589, 6.963], [2.446, 10.055, 8.873], [6.398, 6.472, 12.675], [6.388, 1.239, 10.94], [6.163, 3.412, 6.432], [1.375, 8.033, 5.428], [7.572, 2.781, 12.816], [6.671, 6.797, 9.89], [6.472, 0.586, 13.692], [8.824, 4.387, 7.25], [5.569, 7.737, 11.921], [9.349, 6.035, 11.521], [7.292, 1.156, 8.075], [9.549, 1.874, 10.635], [5.41, 6.345, 5.939], [4.159, 7.28, 9.752], [6.736, 7.254, 5.629], [8.323, 10.162, 10.146], [0.376, 8.959, 7.68], [8.032, 5.595, 7.93], [9.531, 3.603, 8.491], [0.558, 3.048, 8.513], [3.46, 4.846, 8.511], [6.916, 9.828, 6.228], [3.759, 7.058, 15.588], [8.016, 6.382, 12.415], [0.179, 8.973, 6.082], [4.008, 6.889, 5.245], [3.392, 2.081, 8.533], [5.607, 4.732, 5.615], [4.531, 4.056, 11.914], [7.649, 8.38, 6.42], [3.836, 6.4, 8.388], [9.908, 4.815, 6.11], [5.872, 1.86, 5.966], [7.519, 0.095, 14.902], [5.21, 6.528, 7.537], [9.69, 0.02, 12.464], [10.459, 3.095, 11.22], [7.77, 8.082, 8.031], [5.595, 7.931, 10.286], [1.5, 7.782, 9.935], [9.162, 8.438, 5.783], [3.307, 0.58, 7.91], [7.992, 6.804, 8.979], [1.094, 3.224, 10.032], [4.928, 2.625, 12.736], [0.934, 4.253, 6.004], [5.789, 5.067, 12.199], [4.21, 3.451, 8.797], [6.933, 0.308, 9.702], [6.341, 6.79, 14.246], [1.142, 9.117, 9.129], [6.363, 1.805, 12.508], [0.987, 2.714, 5.383], [4.583, 3.542, 10.368], [1.383, 4.032, 7.534], [1.86, 5.415, 5.371], [4.829, 0.07, 7.659], [0.046, 6.57, 12.429], [3.22, 4.894, 12.307], [2.594, 0.757, 6.456], [7.766, 3.491, 6.451], [9.212, 6.732, 10.037], [0.278, 0.039, 5.575], [2.464, 6.873, 5.841], [5.921, 9.448, 9.787], [0.528, 1.597, 7.764], [9.628, 0.274, 10.891], [1.073, 1.298, 6.234], [9.433, 4.326, 15.395], [3.92, 9.754, 15.488], [8.822, 5.316, 19.602], [2.408, 8.681, 23.335], [0.937, 8.684, 21.941], [10.103, 8.718, 18.087], [8.908, 8.692, 21.734], [2.41, 1.679, 23.334], [8.949, 8.682, 19.689], [10.095, 10.438, 20.107], [2.265, 8.637, 17.821], [1.262, 10.432, 23.755], [9.587, 3.433, 19.914], [2.409, 5.177, 23.332], [10.326, 3.43, 22.219], [0.687, 7.198, 16.106], [7.662, 5.182, 23.319], [3.707, 6.929, 23.704], [5.072, 6.931, 22.229], [2.307, 8.519, 15.589], [3.706, 10.43, 23.71], [7.119, 4.828, 18.629], [9.949, 1.39, 17.949], [5.126, 8.644, 18.1], [8.909, 1.681, 21.737], [4.626, 1.537, 18.019], [0.94, 5.179, 21.936], [5.07, 10.431, 22.231], [3.211, 5.148, 19.643], [2.061, 5.311, 17.806], [2.281, 6.976, 19.755], [4.795, 6.967, 20.124], [3.654, 8.685, 21.749], [6.987, 7.165, 16.808], [7.127, 1.974, 18.529], [2.117, 1.578, 17.782], [2.272, 10.376, 19.698], [6.184, 8.682, 21.935], [5.073, 3.43, 22.228], [0.918, 10.431, 18.044], [2.193, 3.427, 19.753], [6.186, 1.679, 21.942], [4.766, 3.403, 19.969], [10.327, 6.931, 22.217], [3.506, 8.674, 19.571], [8.959, 6.934, 23.687], [6.516, 10.429, 23.753], [7.661, 8.682, 23.32], [8.912, 5.183, 21.734], [6.088, 6.729, 18.505], [1.262, 3.431, 23.755], [8.957, 10.434, 23.697], [3.658, 1.678, 21.748], [9.804, 5.609, 17.898], [6.008, 0.058, 18.286], [4.837, 10.413, 20.044], [7.664, 1.68, 23.324], [10.324, 10.434, 22.222], [3.706, 3.426, 23.704], [3.232, 1.703, 19.584], [8.829, 1.536, 19.55], [6.186, 5.182, 21.934], [6.517, 3.434, 23.75], [1.264, 6.928, 23.75], [10.15, 6.922, 20.082], [8.957, 3.433, 23.69], [0.864, 6.998, 18.147], [3.658, 5.177, 21.748], [5.726, 3.402, 18.144], [0.94, 1.682, 21.939], [6.518, 6.933, 23.748], [7.63, 7.12, 19.7], [4.612, 5.302, 18.096], [9.518, 4.435, 11.303], [4.985, 3.467, 16.289], [0.342, 10.065, 10.157], [1.072, 10.253, 15.992], [2.19, 7.03, 11.915], [3.502, 5.034, 16.15], [8.194, 9.096, 14.719], [10.242, 9.794, 14.254], [1.548, 8.627, 13.767], [7.628, 10.152, 19.366], [8.836, 1.045, 15.021], [0.494, 3.502, 17.2], [2.187, 3.449, 15.687], [8.855, 6.484, 15.404], [9.26, 2.835, 13.927], [6.576, 10.414, 16.266], [5.572, 8.28, 15.568], [0.441, 2.768, 12.706], [3.525, 1.586, 15.724]]}, "structure_after_r2SCAN": {"cell_angstrom": [10.5, 10.5, 29.0], "elements": "O O Si O Si O Si O O O O Si O Si O O Si O O O O O O Si O O O O Si O O O Si Si Si O O Si O O Si O Si O O Si Si O O Si O Si Si O Si Si O O O O O O O O O O O Si O O Si Si O O Hf Hf O O O Hf Hf O O O O Hf Hf O Hf O Hf Hf O O O O O O O Hf Hf O O O O O O O O O Hf Hf O O O Hf Hf O O Hf O Hf O O O O Hf O Hf Hf O Hf Hf O O O O O Hf O Hf O O O O O O O O La Lu O Lu O O O La O La Lu O Lu O La", "tags": "00001100111011010101000000110000100001011011001110101111010001100100101011122122111212212221211121221111211112211212122221222111222112221212122111111111111111111111", "positions_angstrom": [[2.664, 7.051, 7.461], [5.564, 3.476, 7.933], [6.219, 0.589, 6.963], [2.446, 10.055, 8.873], [6.365, 6.277, 12.48], [6.321, 1.354, 10.716], [6.163, 3.412, 6.432], [1.375, 8.033, 5.428], [7.643, 2.696, 12.651], [6.672, 6.798, 9.872], [6.462, 0.457, 13.294], [8.824, 4.387, 7.25], [5.581, 7.664, 11.91], [9.383, 6.08, 11.471], [7.292, 1.156, 8.075], [9.639, 1.94, 10.571], [5.41, 6.345, 5.939], [4.16, 7.28, 9.755], [6.736, 7.254, 5.629], [8.322, 10.23, 10.159], [0.376, 8.959, 7.68], [8.032, 5.595, 7.93], [9.531, 3.603, 8.491], [0.558, 3.048, 8.513], [3.46, 4.846, 8.511], [6.916, 9.828, 6.228], [3.653, 7.176, 14.823], [7.987, 6.251, 12.321], [0.179, 8.973, 6.082], [4.008, 6.889, 5.245], [3.392, 2.081, 8.533], [5.607, 4.732, 5.615], [4.547, 3.971, 11.93], [7.649, 8.38, 6.42], [3.836, 6.4, 8.388], [9.908, 4.815, 6.11], [5.872, 1.86, 5.966], [7.447, -0.137, 14.481], [5.21, 6.528, 7.537], [9.686, 0.159, 12.432], [10.597, 3.13, 11.172], [7.77, 8.082, 8.031], [5.604, 7.935, 10.27], [1.509, 7.771, 9.904], [9.162, 8.438, 5.783], [3.307, 0.58, 7.91], [7.993, 6.806, 8.963], [1.201, 3.253, 9.978], [4.975, 2.541, 12.68], [0.934, 4.253, 6.004], [5.84, 4.94, 11.791], [4.21, 3.451, 8.797], [6.944, 0.324, 9.625], [6.17, 6.315, 14.064], [1.146, 9.115, 9.117], [6.407, 1.774, 12.306], [0.987, 2.714, 5.383], [4.313, 3.504, 10.408], [1.383, 4.032, 7.534], [1.86, 5.415, 5.371], [4.829, 0.07, 7.659], [-0.071, 6.793, 12.454], [3.447, 4.803, 12.783], [2.594, 0.757, 6.456], [7.766, 3.491, 6.451], [9.22, 6.781, 10.005], [0.278, 0.039, 5.575], [2.464, 6.873, 5.841], [5.945, 9.444, 9.789], [0.528, 1.597, 7.764], [9.656, 0.34, 10.847], [1.073, 1.298, 6.234], [9.394, 4.014, 15.014], [3.94, 9.859, 14.946], [8.693, 5.377, 18.927], [2.207, 8.744, 22.645], [0.736, 8.747, 21.251], [9.938, 8.815, 17.418], [8.707, 8.756, 21.044], [2.208, 1.742, 22.644], [8.762, 8.731, 18.997], [9.925, 10.482, 19.434], [2.131, 8.715, 17.177], [1.061, 10.496, 23.065], [9.456, 3.5, 19.264], [2.208, 5.24, 22.642], [10.124, 3.494, 21.529], [0.43, 7.461, 15.378], [7.461, 5.246, 22.629], [3.506, 6.993, 23.015], [4.87, 6.995, 21.539], [2.368, 8.685, 15.059], [3.504, 10.494, 23.02], [7.02, 4.867, 17.942], [9.855, 1.496, 17.332], [4.956, 8.668, 17.506], [8.707, 1.745, 21.047], [4.507, 1.609, 17.333], [0.739, 5.243, 21.246], [4.868, 10.495, 21.542], [3.098, 5.273, 18.869], [2.007, 5.541, 17.021], [2.095, 7.055, 19.085], [4.589, 6.969, 19.45], [3.453, 8.749, 21.059], [6.946, 7.284, 16.315], [6.99, 2.013, 17.855], [2.019, 1.581, 17.122], [2.11, 10.441, 19.057], [5.983, 8.746, 21.246], [4.872, 3.494, 21.538], [0.757, 10.508, 17.418], [2.064, 3.541, 18.93], [5.985, 1.743, 21.252], [4.617, 3.475, 19.276], [10.126, 6.995, 21.528], [3.33, 8.733, 18.911], [8.758, 6.998, 22.997], [6.315, 10.493, 23.064], [7.46, 8.746, 22.63], [8.711, 5.247, 21.044], [5.952, 6.758, 17.893], [1.06, 3.495, 23.066], [8.756, 10.498, 23.007], [3.457, 1.742, 21.058], [9.703, 5.674, 17.224], [5.846, 0.104, 17.683], [4.646, 10.499, 19.39], [7.462, 1.744, 22.635], [10.122, 10.498, 21.532], [3.505, 3.49, 23.014], [3.105, 1.769, 18.881], [8.677, 1.597, 18.87], [5.985, 5.246, 21.244], [6.316, 3.498, 23.06], [1.063, 6.992, 23.06], [9.996, 7.0, 19.389], [8.756, 3.496, 23.0], [0.716, 7.094, 17.431], [3.457, 5.241, 21.058], [5.612, 3.453, 17.438], [0.739, 1.746, 21.25], [6.317, 6.997, 23.058], [7.469, 7.137, 19.121], [4.527, 5.345, 17.333], [9.742, 4.522, 11.253], [5.015, 3.481, 15.548], [0.329, 10.048, 10.138], [0.967, 10.296, 15.369], [2.19, 7.03, 11.879], [3.575, 5.058, 15.153], [7.843, 8.812, 14.131], [10.124, 9.278, 13.966], [1.689, 8.789, 13.197], [7.462, 10.224, 18.759], [8.801, 0.623, 14.822], [0.593, 3.561, 16.757], [2.191, 3.492, 15.118], [8.698, 6.146, 14.946], [9.361, 2.359, 13.717], [6.467, 10.266, 15.788], [5.588, 8.257, 14.951], [0.629, 2.743, 12.606], [3.494, 1.664, 14.962]]}, "run_times": ["melt and quench of 2 cells with the learned potential PET-MAD, 64 runs (164 atoms): 2,017 to 5,329 s each on 4 vCPUs (AMD EPYC, Intel Xeon).", "r²SCAN relaxation, 128 runs (164 atoms): 129 to 757 s each on 16 vCPUs (AMD EPYC, Intel Xeon).", "HSE06 single point, 4 runs (164 atoms): 446 to 732 s each on 16 vCPUs (AMD EPYC, Intel Xeon)."]}